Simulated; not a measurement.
{"formula": "SrAgSbSe3", "space_group": "P2_1/m", "property": "electric field gradients and quadrupole couplings", "method": {"name": "r²SCAN+rVV10", "program": "dft", "known_error": "In our tests on 74 crystals, 83 quadrupole couplings of various elements lay typically 10% from the measured ones, and within 25% four times in five, though small ones can be far off."}, "notes": ["The gradients are for atoms at rest. Vzz is the tensor's principal value of largest size. A coupling is the size of eQVzz/h, for the isotope's tabulated quadrupole moment Q (Stone, IAEA, INDC(NDS)-0833, 2021). A site's number counts its element's sites in the structure's order.", "Spin–orbit coupling is left out, which can move the gradients at and beside Sb. In our tests it moved some heavy elements' by next to nothing, and Bi's in Bi₂Se₃ by over half.", "The remaining notes are on the crystal's structure and ground state.", "r²SCAN+rVV10 puts Cu's and Ag's filled d levels too high, so such a compound's gap is typically 0.6 to 1.1 eV too narrow, and can close."], "structure": {"cell": {"a": 8.382, "b": 4.177, "c": 9.255, "beta": 104.38}, "sites": [["Ag", "2e", 0.0869, 0.25, 0.0869], ["Sr", "2e", 0.1999, 0.25, 0.7532], ["Sb", "2e", 0.6779, 0.25, 0.6513], ["Se", "2e", 0.0975, 0.25, 0.3834], ["Se", "2e", 0.5631, 0.25, 0.3448], ["Se", "2e", 0.7409, 0.25, 0.9867]], "relaxed_in": "r²SCAN+rVV10", "starting_structure": "a calculated one from the Alexandria database"}, "values": {"sites": {"Ag": {"Vzz_1e21_V_per_m2": 3.45, "asymmetry": 0.13}, "Sr": {"Vzz_1e21_V_per_m2": 3.36, "asymmetry": 0.08, "isotope": "87Sr", "quadrupole_coupling_size_MHz": 24.8, "highest_NQR_line_MHz": 4.13}, "Sb": {"Vzz_1e21_V_per_m2": -6.8, "asymmetry": 0.04, "Vzz_axis": "towards a neighbouring Se", "isotope": "121Sb", "quadrupole_coupling_size_MHz": 89.3, "highest_NQR_line_MHz": 26.8}, "Se1": {"Vzz_1e21_V_per_m2": -11.9, "asymmetry": 0.04}, "Se2": {"Vzz_1e21_V_per_m2": 4.23, "asymmetry": 0.22}, "Se3": {"Vzz_1e21_V_per_m2": 9.39, "asymmetry": 0.5}}}, "ground_state": {"method": "r²SCAN+rVV10", "program": "dft", "energy_above_hull_meV_per_atom": 56, "magnetic_order": "none"}, "notes_on_the_results": {"notes": ["By Löwdin's projections, Sb's p orbital along the axis of Vzz holds 0.82 electrons, and the two across it 0.78 each on average. These counts move charge from anions to cations, so they compare only between sites with like neighbours, and to about 0.03 electron. In our tests an imbalance of under 0.2 electron followed the gradient poorly."]}, "run_times": {"this_property": ["r²SCAN+rVV10 single point with electric field gradients (12 atoms, 140 k-points): 12 s on 16 vCPUs (AMD EPYC).", "r²SCAN+rVV10 single point (12 atoms, 140 k-points): 19 s on 16 vCPUs (AMD EPYC).", "Together these used 8.3 vCPU-minutes."]}}